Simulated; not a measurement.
{"title": "Selective deposition: binding and first reactions of BuSH [butanethiol] on chlorinated monoclinic HfO₂(-111), with 2.3 terminal Cl and 6.9 bridging Cl per nm²", "notation": "A star marks what is bound to the surface.", "series": [{"series": "Selective deposition: BuSH [butanethiol] on each surface", "what_changes": "the surface"}, {"series": "Selective deposition: each inhibitor on chlorinated monoclinic HfO₂(-111), with 2.3 terminal Cl and 6.9 bridging Cl per nm²", "what_changes": "the inhibitor"}], "method": {"slab": "The slab was cut from the bulk crystal, with 3 trilayers, of which the lowest is held. Some of the top layer's O were each exchanged for two Cl, at places that were sought with the learned potential PET-MAD and ranked in r²SCAN+rVV10. Its back has the same ending, which is held too. For this record DFT relaxed all but the 42 held atoms of the slab's 120 (Hf₃₆O₆₀Cl₂₄), in a periodic cell of 11.87 by 12.09 Å at 114° (1.31 nm²) that is 32.5 Å high.", "dft": "Plane-wave PAW DFT, with a cutoff of 540 eV (around which the plane waves fade out), the Γ point alone, Gaussian smearing of 0.01 eV and a dipole correction. Each gas is one molecule in a box, at the same cutoff. Structures were converged on r²SCAN+rVV10's own forces, to 0.03 eV/Å unless a doubt says otherwise, by our optimiser, in which a learned potential only chooses the next point. Each energy is then a single point with a search for lower electronic states, magnetic ones included. The values in HSE06-D3(BJ), optB88-vdW, rev-vdW-DF2 and ωB97M-V are such single points on r²SCAN+rVV10's structures, and not those methods' own minima or saddles.", "search_for_poses": "Poses of the whole molecule were proposed by the learned potential PET-MAD-S 1.6.0 and another learned potential, from 240 starts and by brief heating. DFT relaxed 7 of the lowest. The bound state is the lowest that stayed whole, of those and of the reactions' own starts, and a lower one may exist.", "search_for_reactions": "The sorts of reaction were chosen by rule, from the molecule's groups and the face's sites. Each was searched with the potential PET-MAD (PET-MAD-S 1.6, learned from r²SCAN without spin), with D3(BJ) added, from many docked starts at a few sites of each kind and from the lowest poses, by climbing from half-made bonds and by driving them. A second search with a learned potential proposed further paths. DFT followed the likeliest paths of the likeliest sorts, going by their tops and by how firmly their products are held. A product is its own path's, and a lower one may lie at another site. A saddle has a negative curvature in DFT, and was followed down on both sides. No barrier was searched for between the gas, the bound state and a path's own start. A lower path, or another reaction altogether, may exist.", "warnings": "The optimiser's points go through the program's interface for dynamics, which can warn of a trajectory's energy whenever the search jumps to an unrelated structure. A real change of electronic state at a given structure shows against its single point, and is then listed as a doubt.", "states": "All of these are r²SCAN+rVV10's, unless a key names another method. An atom's number is its place in the cell, and a bonded neighbour is any atom within about 1.3 times the sum of the covalent radii, which at a saddle can be a mere contact. Energies count from the surface before the step, with any arriving gas far away. An imaginary wavenumber is from DFT's curvature along a direction that the optimiser's model gave, so its size is a lower limit. A slab's gap and edges are those of the whole thin slab at its k-points, surface states and underside included, so they aren't the material's own. Where a molecule has no bound empty level, its LUMO is a state of its box. The dipole is the whole cell's, and is positive where its positive end is on top. Lists of vibrations hold the other atoms still, and so can give a smaller imaginary one. Positions are those of the molecule and the atoms that hold it, with the vacuum along +z."}, "known_errors": ["This method's transition states missed our check against measurements: r²SCAN+rVV10 put 18 of 19, mostly of small molecules on silicon and metals, lower against the gas than experiments do, and was off by 0.38 eV on average (76% of their mean size, or 3.7 decades in a rate at 250 °C), and rev-vdW-DF2 by 0.30 eV (59%). A second check judged r²SCAN+rVV10's mean errors by pass marks that we fixed beforehand. Its measurements are mostly of small molecules, and its desorptions mostly of weakly bound ones, near 200 K. The 55 free-energy barriers to desorption from metals were 22% off, mostly too high, which passes, but is no better than guessing one value for all (rev-vdW-DF2 was 30% off, mostly too low, and misses). Without Au and Ag r²SCAN+rVV10's error is 32%, which would miss. The 31 on bare oxides and graphite were 18% off, which passes (rev-vdW-DF2 was 29% off, and misses). The 20 prefactors of desorption were 1.5 decades off, mostly too high, which only just passes, but is no better than guessing one value for all. The 16 free-energy barriers to a first reaction on metals were 26% off, mostly too low, which misses (rev-vdW-DF2 was 26% off, mostly too low, and misses). The 14 free-energy barriers to a layer's decomposition on metals were 51% off, mostly too high, which misses, and is no better than guessing one value for all (rev-vdW-DF2 was 50% off, and misses). The worst was four times too high, in a perfect layer that left its fragments no free site, and 3 more layers gave no value. The 10 chances that a precursor reacts at a collision were 4.2 decades off, too high in 8, which misses, and is no better than guessing one value for all (rev-vdW-DF2 was 4.0 decades off, too high in 8, and misses). About half of those references are our estimates from the dose that saturates a face, whereas the calculation is for its best site. The 12 chances that H₂ or CH₄ reacts at a collision with a metal were 1.6 decades off, too high in 12, which passes (rev-vdW-DF2 was 1.0 decades off, too high in 10, and passes). The 43 full layers' densities were 27% off, which misses. On metals the outcome was right for 42 of 43 molecules that react on heating, and 18 of 27 that leave whole, which misses. Another 5 of its slowest cases hadn't ended. No rate was checked for a precursor of Mo, Ru or Hf, on a native oxide, or for any precursor on a layer.", "In r²SCAN+rVV10, 39 bound states moved by 0.02 eV on average (1% of the binding), and by 0.2 eV at most. The tops of 34 fastest reactions moved by 0.11 eV (11% of the barrier): four were lower by 0.1 to 0.5 eV, and three were higher, the worst by 0.8 and 1.2 eV. Once a slower reaction's top fell by 0.5 eV, which made it the fastest. Both searches share their potentials and their rules for sites, so they can miss the same path.", "Outside the rates, energies are electronic ones, extrapolated to no smearing, with no zero-point, thermal or entropy terms and no spin–orbit coupling. They hold for this slab and coverage, and the slab's size wasn't varied for this case.", "The face is one ideal slab, without steps, defects or impurities other than any that its description names, and it carries one such molecule in each cell.", "These are calculated steps on ideal slabs, and no forecast of whether or where a film grows, even where the methods agree. A rule that we built on such steps called 22 of 50 published cases of selective deposition rightly (44%), where always saying “no selectivity” gets 25."], "doubts": ["Its Cl are crowded, as close as about 3 Å, so taking one off also releases strain."], "binding": {"value": {"quantity": "adsorption energy, which is negative where it binds. With its sign turned it's the barrier to desorption, if none lies in the way of adsorption", "eV": {"r²SCAN+rVV10": -0.53, "HSE06-D3(BJ)": -0.65, "optB88-vdW": -0.64, "rev-vdW-DF2": -0.48, "ωB97M-V": -0.6}, "agreement": "The slab's 5 methods with dispersion agree on the sign, and span 0.17 eV, or 32% of r²SCAN+rVV10's value."}, "relaxed_poses_above_the_lowest_in_r²SCAN+rVV10_eV": "0.00, 0.00, 0.02, 0.03, 0.03, 0.18, 0.19. These are the relaxations' own energies, before any search for a lower magnetic state.", "held_by": "1 hydrogen bond between its H and the face's Cl", "shortest_distances_Å": {"its H to the face's Cl": 2.56}, "states": {"the surface alone": {"bonded_neighbours_Å": {"Cl115": "Hf106 2.56, Hf94 2.70", "Cl118": "Hf100 2.42"}, "bader_charges_e": {"Cl115": -0.66, "Cl118": -0.67}, "gap_eV": {"r²SCAN+rVV10": 3.65, "HSE06-D3(BJ)": 4.64}, "band_edges_from_the_vacuum_eV": {"r²SCAN+rVV10": {"highest_filled": -7.85, "lowest_empty": -4.2}, "HSE06-D3(BJ)": {"highest_filled": -8.45, "lowest_empty": -3.81}}, "dipole_e_Å": -0.02}, "the free molecule": {"bonded_neighbours_Å": {"S125": "H135 1.34, C124 1.82", "H135": "S125 1.34"}, "bader_charges_e": {"S125": 0.0, "H135": -0.06}, "homo_lumo_gap_eV": {"r²SCAN+rVV10": 5.37, "HSE06-D3(BJ)": 5.76}}, "the bound molecule": {"bonded_neighbours_Å": {"Cl115": "Hf106 2.56, Hf94 2.65", "Cl118": "Hf100 2.44", "S125": "H135 1.35, C124 1.83", "H135": "S125 1.35"}, "bader_charges_e": {"Cl115": -0.66, "Cl118": -0.68, "S125": -0.04, "H135": -0.01, "sum over the atoms from the gas": 0.03}, "gap_eV": {"r²SCAN+rVV10": 1.9, "HSE06-D3(BJ)": 2.82}, "dipole_e_Å": 0.06}}, "vibrations": {"method": "r²SCAN+rVV10, harmonic, with imaginary wavenumbers written as negative", "moving_atoms": "C4H10S", "zero_point_energy_less_the_reactants_eV": 0.03, "wavenumbers_per_cm": [3093, 3083, 3078, 3048, 3029, 3024, 3013, 3006, 2989, 2637, 1503, 1492, 1489, 1479, 1474, 1400, 1377, 1329, 1327, 1304, 1253, 1227, 1129, 1097, 1064, 1028, 953, 908, 879, 777, 733, 724, 395, 334, 281, 256, 171, 155, 126, 124, 66, 60, 55, 33, 15]}, "positions_Å": "Hf94 1.47 -1.65 14.57; Hf100 4.50 3.37 14.98; Hf106 4.25 -0.24 15.17; Cl115 2.27 -0.43 16.78; Cl118 3.79 3.69 17.29; C121 8.32 4.06 20.42; C122 8.03 2.57 20.26; C123 6.56 2.31 19.90; C124 6.30 0.84 19.62; S125 4.54 0.45 19.31; H126 8.10 4.60 19.50; H127 7.72 4.49 21.21; H128 9.37 4.23 20.66; H129 8.27 2.04 21.18; H130 8.67 2.14 19.48; H131 5.91 2.65 20.71; H132 6.29 2.90 19.02; H133 6.58 0.22 20.48; H134 6.90 0.50 18.78; H135 4.22 1.63 18.75"}, "reactions": [{"sort": "condensation of its S–H with the face's Cl", "equation": "Cl* + BuSH → SBu* + HCl", "reacting_bonds": {"where_the_path's_search_began": "in place of a Cl atom bonded to one Hf", "bonds_to_form": ["H135–Cl119", "S125–Hf102"], "bonds_to_break": ["H135–S125"], "bonds_free_to_break_or_stay": ["Cl119–Hf102"]}, "outcome": "One saddle was found on the path.", "values": [{"quantity": "barrier, from the bound molecule to the highest saddle", "eV": {"r²SCAN+rVV10": 1.72, "HSE06-D3(BJ)": 1.69, "optB88-vdW": 1.74, "rev-vdW-DF2": 1.67, "ωB97M-V": 1.91}, "agreement": "The slab's 5 methods with dispersion span 0.24 eV, or 14% of r²SCAN+rVV10's value."}, {"quantity": "energy of the highest saddle, from the reactants apart", "eV": {"r²SCAN+rVV10": 1.19, "HSE06-D3(BJ)": 1.04, "optB88-vdW": 1.1, "rev-vdW-DF2": 1.19, "ωB97M-V": 1.31}, "agreement": "The slab's 5 methods with dispersion agree on the sign, and span 0.27 eV, or 23% of r²SCAN+rVV10's value."}, {"quantity": "reaction energy with all the products on the surface, from the reactants apart", "eV": {"r²SCAN+rVV10": 0.14, "HSE06-D3(BJ)": -0.03, "optB88-vdW": 0.01, "rev-vdW-DF2": 0.12, "ωB97M-V": 0.17}, "agreement": "The slab's 5 methods with dispersion lie on both sides of zero, and span 0.20 eV, or 143% of r²SCAN+rVV10's value."}, {"quantity": "reaction energy with the by-product in the gas, from the reactants apart", "eV": {"r²SCAN+rVV10": 0.51, "HSE06-D3(BJ)": 0.36, "optB88-vdW": 0.39, "rev-vdW-DF2": 0.46, "ωB97M-V": 0.48}, "agreement": "The slab's 5 methods with dispersion agree on the sign, and span 0.15 eV, or 29% of r²SCAN+rVV10's value."}, {"quantity": "desorption energy of the by-product, which includes the surface's relaxation afterwards, with no barrier searched for", "eV": {"r²SCAN+rVV10": 0.37, "HSE06-D3(BJ)": 0.39, "optB88-vdW": 0.38, "rev-vdW-DF2": 0.34, "ωB97M-V": 0.31}, "agreement": "The slab's 5 methods with dispersion agree on the sign, and span 0.08 eV, or 22% of r²SCAN+rVV10's value."}], "states": [{"state": "the path's start", "is": "a minimum", "energy_eV": -0.47, "lengths_Å": {"H135–Cl119": 2.84, "S125–Hf102": 5.16, "H135–S125": 1.34, "Cl119–Hf102": 2.44}, "bonded_neighbours_Å": {"Hf102": "O99 1.98, O105 2.03, O92 2.06, O78 2.16, O85 2.31, Cl119 2.44, Cl110 2.72", "Cl119": "Hf102 2.44", "S125": "H135 1.34, C124 1.82", "H135": "S125 1.34"}, "bader_charges_e": {"Hf102": 2.66, "Cl119": -0.68, "S125": -0.01, "H135": -0.03, "sum over the atoms from the gas": 0.02}, "gap_eV": {"r²SCAN+rVV10": 1.77, "HSE06-D3(BJ)": 2.68}, "dipole_e_Å": 0.03}, {"state": "the saddle", "is": "a saddle", "energy_eV": 1.19, "lengths_Å": {"H135–Cl119": 1.71, "S125–Hf102": 2.82, "H135–S125": 1.46, "Cl119–Hf102": 3.65}, "angles_deg": {"S125–H135–Cl119": 149, "Hf102–Cl119–H135": 56, "H135–S125–Hf102": 84, "Cl119–Hf102–S125": 54}, "imaginary_wavenumber_per_cm": 87, "bonded_neighbours_Å": {"Hf102": "O99 1.97, O105 2.02, O92 2.04, O78 2.16, O85 2.32, Cl110 2.77, S125 2.82", "Cl119": "none", "S125": "H135 1.46, C124 1.84, Hf102 2.82", "H135": "S125 1.46"}, "bader_charges_e": {"Hf102": 2.65, "Cl119": -0.66, "S125": -0.36, "H135": 0.26}, "gap_eV": {"r²SCAN+rVV10": 2.3, "HSE06-D3(BJ)": 3.15}, "dipole_e_Å": 0.09}, {"state": "the path's end", "is": "a minimum", "energy_eV": 0.14, "lengths_Å": {"H135–Cl119": 1.32, "S125–Hf102": 2.52, "H135–S125": 2.12, "Cl119–Hf102": 5.7}, "bonded_neighbours_Å": {"Hf102": "O99 1.98, O105 2.04, O92 2.08, O78 2.18, O85 2.30, S125 2.52, Cl110 2.72", "Cl119": "H135 1.32", "S125": "C124 1.82, Hf102 2.52", "H135": "Cl119 1.32"}, "bader_charges_e": {"Hf102": 2.61, "Cl119": -0.4, "S125": -0.59, "H135": 0.33}, "gap_eV": {"r²SCAN+rVV10": 2.47, "HSE06-D3(BJ)": 3.29}, "dipole_e_Å": 0.0}, {"state": "the surface after the step", "is": "a minimum", "lengths_Å": {"S125–Hf102": 2.49}, "bonded_neighbours_Å": {"Hf102": "O99 1.98, O105 2.04, O92 2.08, O78 2.20, O85 2.30, S125 2.49, Cl110 2.72", "S125": "C124 1.82, Hf102 2.49"}, "bader_charges_e": {"Hf102": 2.59, "S125": -0.58}, "gap_eV": {"r²SCAN+rVV10": 2.34, "HSE06-D3(BJ)": 3.15}, "band_edges_from_the_vacuum_eV": {"r²SCAN+rVV10": {"highest_filled": -6.17, "lowest_empty": -3.83}, "HSE06-D3(BJ)": {"highest_filled": -6.62, "lowest_empty": -3.47}}, "dipole_e_Å": 0.25}, {"state": "the leaving gas", "is": "a molecule of HCl", "lengths_Å": {"H135–Cl119": 1.28}, "bonded_neighbours_Å": {"Cl119": "H135 1.28", "H135": "Cl119 1.28"}, "bader_charges_e": {"Cl119": -0.29, "H135": 0.29}, "homo_lumo_gap_eV": {"r²SCAN+rVV10": 7.77, "HSE06-D3(BJ)": 8.29}}], "vibrations_at_its_top": {"method": "r²SCAN+rVV10, harmonic, with imaginary wavenumbers written as negative", "moving_atoms": "C4H10ClS", "zero_point_energy_less_the_reactants_eV": -0.0, "wavenumbers_per_cm": [3099, 3096, 3086, 3056, 3037, 3027, 3018, 3014, 2996, 1595, 1503, 1493, 1489, 1479, 1459, 1402, 1376, 1329, 1319, 1295, 1235, 1218, 1123, 1080, 1065, 1037, 943, 912, 897, 773, 735, 714, 609, 407, 345, 326, 261, 242, 193, 180, 139, 126, 109, 104, 93, 35, 21, -80]}, "positions_Å": {"the saddle": "O78 -1.10 6.49 12.94; O85 -3.19 7.37 14.17; O92 0.87 7.42 14.51; O99 -1.52 8.94 15.15; Hf102 -1.07 7.02 15.03; O105 -2.18 5.36 15.32; Cl110 0.46 4.94 16.04; Cl119 -3.28 7.74 17.84; C121 0.99 2.92 20.51; C122 -0.16 3.77 20.00; C123 0.32 5.05 19.32; C124 -0.83 5.79 18.66; S125 -0.27 7.27 17.72; H126 0.63 2.01 21.00; H127 1.64 2.62 19.69; H128 1.60 3.47 21.23; H129 -0.84 4.03 20.83; H130 -0.77 3.19 19.30; H131 0.82 5.70 20.04; H132 1.09 4.78 18.59; H133 -1.53 6.18 19.40; H134 -1.41 5.14 18.00; H135 -1.57 7.88 17.91", "the surface after the step": "O78 -1.12 6.49 12.88; O85 -3.22 7.36 14.13; O92 0.87 7.42 14.51; O99 -1.49 8.98 14.88; Hf102 -1.12 7.04 15.01; O105 -2.18 5.31 15.21; Cl110 0.38 5.14 16.23; C121 0.71 4.53 20.94; C122 -0.52 4.63 20.05; C123 -0.62 5.99 19.36; C124 -1.81 6.06 18.41; S125 -1.77 7.55 17.36; H126 0.77 3.55 21.43; H127 1.63 4.67 20.36; H128 0.69 5.29 21.72; H129 -1.43 4.45 20.63; H130 -0.48 3.84 19.28; H131 -0.69 6.79 20.10; H132 0.31 6.18 18.80; H133 -2.75 6.09 18.98; H134 -1.85 5.17 17.79"}}], "rates": {"about": "Rates are by transition-state theory, from each named method's energies on r²SCAN+rVV10's structures, with a value for each temperature. The spread is the range of the methods' logarithms. rev-vdW-DF2 and optB88-vdW are close kin, so their agreement shows little. Gases are ideal, with their translation, rigid rotation, symmetry number and spin. Calculated vibrations are r²SCAN+rVV10's harmonic ones, of the whole molecule and of the surface's light atoms that it engages. A small imaginary one counts as real, and any under 50 cm⁻¹ is raised to that. Every site is taken to cover 0.2 nm², to match the calculated one, to ignore its neighbours and to trap each molecule that strikes it while it's empty. Desorption follows from that by detailed balance. “At once” marks a constant over kT/h, about 10¹³ s⁻¹, where this theory fails and no spread is given. A reaction's rate is how fast an unreacted site is converted for good, if that were its only reaction. A product can fall back until its by-product leaves, or until a further step uses it up, which is assumed to take a second. Only the time that a site spends unreacted is counted, so a rate can exceed that step's. The rate includes the wait for a molecule, so it can't exceed the collisions, and methods that all reach that limit may still differ on the barrier. Tunnelling, other conformers and a weakly bound molecule's free gliding are left out, so the spread isn't the whole error. These are single steps on an ideal face, and not rates of growth.", "celsius": [150, 250, 350, 450], "gas_pressure_Pa": 10, "log10_collisions_with_a_site_per_second": [4.4, 4.4, 4.3, 4.3], "the_whole_molecule": {"vibrations": "calculated", "entropy_of_adsorption_J_per_mol_K_at_250_C_and_1_bar": -167, "desorption": {"log10_prefactor_per_second_at_250_C": 16.9, "arrhenius_activation_energy_eV_at_250_C": {"r²SCAN+rVV10": 0.42, "optB88-vdW": 0.53, "HSE06-D3(BJ)": 0.54, "ωB97M-V": 0.49}, "log10_rate_constant_per_second": {"r²SCAN+rVV10": [11.9, 12.9, "at once", "at once"], "rev-vdW-DF2": [12.5, "at once", "at once", "at once"], "optB88-vdW": [10.5, 11.8, 12.6, 13.1], "HSE06-D3(BJ)": [10.5, 11.7, 12.5, 13.1], "ωB97M-V": [11.1, 12.2, 12.9, "at once"], "spread": [2.0, null, null, null]}}, "log10_share_of_sites_taken_if_it_did_not_react": {"r²SCAN+rVV10": [-7.5, -8.5, -9.2, -9.6], "rev-vdW-DF2": [-8.0, -9.0, -9.5, -10.0], "optB88-vdW": [-6.1, -7.4, -8.2, -8.8], "HSE06-D3(BJ)": [-6.0, -7.3, -8.2, -8.8], "ωB97M-V": [-6.6, -7.8, -8.6, -9.1], "spread": [2.0, 1.7, 1.3, 1.2]}}, "reactions": [{"equation": "Cl* + BuSH → SBu* + HCl", "vibrations": "calculated", "over_its_transition_state_from_the_bound_molecule": {"log10_prefactor_per_second_at_250_C": 11.1, "arrhenius_activation_energy_eV_at_250_C": {"r²SCAN+rVV10": 1.67, "rev-vdW-DF2": 1.62, "optB88-vdW": 1.69, "HSE06-D3(BJ)": 1.63, "ωB97M-V": 1.86}, "log10_rate_constant_per_second": {"r²SCAN+rVV10": [-8.8, -5.0, -2.4, -0.5], "rev-vdW-DF2": [-8.2, -4.5, -2.0, -0.2], "optB88-vdW": [-9.1, -5.2, -2.6, -0.7], "HSE06-D3(BJ)": [-8.4, -4.7, -2.2, -0.3], "ωB97M-V": [-11.0, -6.8, -3.9, -1.9], "spread": [2.8, 2.3, 1.9, 1.7]}}, "log10_reverse_rate_constant_per_second": {"r²SCAN+rVV10": [-1.1, 1.2, 2.8, 3.9], "rev-vdW-DF2": [-1.4, 1.0, 2.6, 3.8], "optB88-vdW": [-1.7, 0.7, 2.4, 3.6], "HSE06-D3(BJ)": [-1.3, 1.0, 2.6, 3.8], "ωB97M-V": [-2.2, 0.3, 2.0, 3.3], "spread": [1.1, 0.9, 0.8, 0.6]}, "desorption_of_its_by_product": {"log10_prefactor_per_second_at_250_C": 14.7, "arrhenius_activation_energy_eV_at_250_C": {"r²SCAN+rVV10": 0.3, "rev-vdW-DF2": 0.27, "optB88-vdW": 0.31, "HSE06-D3(BJ)": 0.32, "ωB97M-V": 0.24}, "log10_rate_constant_per_second": {"r²SCAN+rVV10": [11.2, 11.9, 12.3, 12.6], "rev-vdW-DF2": [11.5, 12.2, 12.6, 12.8], "optB88-vdW": [11.0, 11.7, 12.2, 12.5], "HSE06-D3(BJ)": [10.9, 11.6, 12.1, 12.4], "ωB97M-V": [11.9, 12.5, 12.8, 13.0], "spread": [1.0, 0.9, 0.7, 0.6]}}, "log10_chance_that_a_colliding_molecule_reacts_before_it_leaves": {"r²SCAN+rVV10": [-20.7, -17.9, -15.9, -14.5], "rev-vdW-DF2": [-20.7, -17.9, -15.9, -14.5], "optB88-vdW": [-19.6, -17.0, -15.2, -13.9], "HSE06-D3(BJ)": [-18.9, -16.4, -14.7, -13.4], "ωB97M-V": [-22.1, -19.0, -16.9, -15.3], "spread": [3.2, 2.6, 2.2, 1.9]}, "log10_rate_per_site_per_second": {"r²SCAN+rVV10": [-16.2, -13.5, -11.6, -10.2], "rev-vdW-DF2": [-16.3, -13.5, -11.6, -10.2], "optB88-vdW": [-15.2, -12.6, -10.9, -9.6], "HSE06-D3(BJ)": [-14.4, -12.0, -10.3, -9.1], "ωB97M-V": [-17.7, -14.6, -12.5, -11.0], "spread": [3.3, 2.6, 2.2, 1.9]}}]}, "run_times": ["placing of the adsorbate's starts, by geometry alone: 5 s on 4 vCPUs (AMD EPYC).", "relaxations with a learned potential, and not DFT, 2 runs (135 atoms): 2 to 44 s each on one shared H100.", "anneals by molecular dynamics, and relaxations with a learned potential, and not DFT, 2 runs (133 to 135 atoms): 61 to 73 s each on one shared H100.", "search for poses with the learned potential PET-MAD-S 1.6.0 and D3 (135 atoms): 1,744 s on 16 vCPUs (AMD EPYC).", "r²SCAN+rVV10 relaxation, with the learned potential PET-MAD choosing the steps, 12 runs (120 to 135 atoms): 66 to 184 s each on 16 vCPUs (AMD EPYC, Intel Xeon).", "r²SCAN+rVV10 single point, with a search for lower electronic states, 9 runs (120 to 135 atoms): 137 to 579 s each on 16 vCPUs (AMD EPYC, Intel Xeon).", "r²SCAN+rVV10 relaxation of a molecule in the DFT code, with the learned potential PET-MAD choosing the steps, 2 runs (2 to 15 atoms): 25 to 48 s each on 8 vCPUs (AMD EPYC, Intel Xeon).", "r²SCAN+rVV10 single point of a molecule in the DFT code, with a search for lower electronic states, 2 runs (2 to 15 atoms): 36 to 56 s each on 8 vCPUs (AMD EPYC, Intel Xeon).", "search for the step's paths with the learned potential PET-MAD and D3(BJ) (135 atoms): 3,637 s on 16 vCPUs (AMD EPYC).", "first guesses at the step's saddles with the learned potential PET-MAD and D3(BJ) (135 atoms): 323 s on 16 vCPUs (Intel Xeon).", "searches for saddles and their ends with a learned potential, and not DFT, 3 runs (135 atoms): 37 to 315 s each on one shared H100.", "turning groups about their bonds, with no energies: 3 s on 4 vCPUs (AMD EPYC).", "checks of the proposed structures with the learned potential PET-MAD and D3(BJ) (135 atoms): 161 s on 8 vCPUs (AMD EPYC).", "r²SCAN+rVV10 search for saddles and their ends in the DFT code, with the learned potential PET-MAD choosing the steps (135 atoms): 2,769 s on 32 vCPUs (Intel Xeon).", "rev-vdW-DF2 single point of a molecule in the DFT code, with a search for lower electronic states, 2 runs (2 to 15 atoms): 18 to 45 s each on 8 vCPUs (AMD EPYC, Intel Xeon).", "optB88-vdW single point of a molecule in the DFT code, with a search for lower electronic states, 2 runs (2 to 15 atoms): 18 to 41 s each on 8 vCPUs (AMD EPYC, Intel Xeon).", "HSE06-D3(BJ) single point of a molecule in the DFT code, with a search for lower electronic states, 2 runs (2 to 15 atoms): 21 to 37 s each on 8 vCPUs (AMD EPYC, Intel Xeon).", "ωB97M-V single point of a molecule in the DFT code, with a search for lower electronic states, 2 runs (2 to 15 atoms): 61 to 121 s each on 8 vCPUs (AMD EPYC, Intel Xeon).", "rev-vdW-DF2 single point, with a search for lower electronic states, 2 runs (120 to 135 atoms): 85 to 136 s each on 16 vCPUs (AMD EPYC).", "optB88-vdW single point, with a search for lower electronic states, 2 runs (120 to 135 atoms): 162 to 275 s each on 16 vCPUs (Intel Xeon).", "HSE06-D3(BJ) single point, with a search for lower electronic states, 2 runs (120 to 135 atoms): 609 to 1,816 s each on 16 vCPUs (AMD EPYC, Intel Xeon).", "ωB97M-V single point, with a search for lower electronic states, 2 runs (120 to 135 atoms): 4,047 to 5,518 s each on 16 vCPUs (AMD EPYC, Intel Xeon).", "rev-vdW-DF2 single points on 4 structures in the DFT code, with a search for lower electronic states (135 atoms): 292 s on 16 vCPUs (AMD EPYC).", "optB88-vdW single points on 4 structures in the DFT code, with a search for lower electronic states (135 atoms): 371 s on 16 vCPUs (AMD EPYC).", "HSE06-D3(BJ) single points on 4 structures in the DFT code, with a search for lower electronic states (135 atoms): 2,582 s on 16 vCPUs (AMD EPYC).", "a run of the DFT code that needed more memory (135 atoms): 8,701 s on 16 vCPUs (Intel Xeon).", "ωB97M-V single points on 4 structures in the DFT code, with a search for lower electronic states (135 atoms): 5,343 s on 32 vCPUs (AMD EPYC).", "r²SCAN+rVV10 force constants by finite differences in the DFT code, 8 runs (120 to 135 atoms): 292 to 4,709 s each on 16 vCPUs (AMD EPYC, Intel Xeon).", "r²SCAN+rVV10 force constants by finite differences in the DFT code, 2 runs (2 to 15 atoms): 38 to 478 s each on 8 vCPUs (AMD EPYC)."]}